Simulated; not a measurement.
{"formula": "GdCuO3", "space_group": "R-3c", "property": "Mössbauer parameters", "of": {"nucleus": "155Gd"}, "method": {"name": "r²SCAN", "program": "dft", "known_error": "In our tests its isomer shifts missed 17 measured ones by 0.02 mm/s on average, of a range of 0.7."}, "notes": ["The parameters are for atoms at rest. Velocities are for the γ ray of 86.5 keV. The coupling is eQVzz, for the ground level's tabulated quadrupole moment Q of +1270 mb (Stone, IAEA, INDC(NDS)-0833, 2021).", "The isomer shift is against a source in SmPd₃, from the density at the nucleus by a straight line that is fitted to the measured shifts of 17 sites. Thirteen of those sites are in closely related silicides, and none is in an oxide. In our tests on three metals, Vzz was 0.4 to 1.6 times the measured one.", "Spin–orbit coupling is left out, which can move the gradients at and beside Gd. In our tests it moved some heavy elements' by next to nothing, and Bi's in Bi₂Se₃ by over half.", "The gradients are those of the magnetic state, whose order, uneven filling of the orbitals or slight distortion can give a site a gradient or an asymmetry that the structure's symmetry forbids.", "The remaining notes are on the crystal's structure and ground state.", "r²SCAN can choose the wrong magnetic order, or give one to a crystal that really has none."], "caution": "The crystal's structure or ground state is in some doubt; see the notes after the results.", "structure": {"cell": {"a": 5.44, "c": 12.682}, "sites": [["Gd", "6a", 0, 0, 0.25], ["Cu", "6b", 0, 0, 0], ["O", "18e", 0.4195, 0, 0.25]], "relaxed_in": "r²SCAN", "starting_structure": "a calculated one from the Alexandria database"}, "values": {"sites": {"Gd": {"isomer_shift_mm_per_s": 0.58, "quadrupole_coupling_mm_per_s": 7.39, "Vzz_1e21_V_per_m2": 16.8, "asymmetry": 0, "Vzz_axis": "along c"}}}, "ground_state": {"method": "r²SCAN", "program": "dft", "energy_above_hull_meV_per_atom": 44, "magnetic_order": "antiferromagnetic"}, "notes_on_the_results": {"notes": ["No hyperfine field is given, since in our tests at Eu and Gd its contact part was 3 to 8 times the whole measured field.", "The remaining notes are on the crystal's structure and ground state.", "Another structure of this formula, one built by analogy in space group Pnma, lies 16 meV per atom below the crystal.", "Without a U, the gap in r²SCAN of a compound with moments on an open d shell can be several times too narrow."]}, "run_times": {"this_property": ["r²SCAN single point with electric field gradients (10 atoms, 7×7×7 k-mesh, spin-polarised): 76 s on 4 vCPUs (AMD EPYC)."]}}